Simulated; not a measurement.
{"formula": "UScPt6", "space_group": "P4/mmm", "property": "magnetic ground state among collinear orders", "method": {"name": "r²SCAN", "program": "dft", "known_error": "On compounds of Ce, Yb and the actinides in our tests, it told rightly whether a magnet has a net moment or is an antiferromagnet in 29 of 41, and gave moments to 30 of 43 that have no magnetic order. Its competing phases and elements may have used any of our builds. Put on one zero, their energies agreed within 0.13 meV per atom in nine of ten, but about one magnetic run in fifty ended in another state."}, "notes": ["The moments are spins alone, and a site's is that within a sphere whose radius is about 0.4 of its atom's shortest bond.", "A label such as Pt1 counts that element's sites, in the structure's order.", "The values with spin–orbit coupling rest on a further run, with no atom moved and the spins started along c. All the others leave it out. A small change in an actinide's spin doesn't show that the coupling matters little.", "A partly filled 5f shell has several states in r²SCAN, and a calculation can end in one that is up to 0.1 eV per atom above the lowest, with another gap and another ranking of the magnetic orders. In our tests, r²SCAN's volumes for metals with moments on uranium ran from 4% too small to 7% too large.", "The moments on uranium are the spins alone, without the orbital moment, which opposes the spin and is usually as large or larger. The real moments on uranium, and their order, may be quite different, and in many such metals they vanish.", "DFT can miss strong correlation in the 5f bands of uranium, so the real states at the Fermi level may be quite different.", "r²SCAN can give a metal moments that are too large, or that the real one lacks, and can choose the wrong order."], "caution": "Some of these results are doubtful; see the notes after them.", "structure": {"cell": {"a": 5.741, "c": 4.074}, "sites": [["U", "1a", 0, 0, 0], ["Sc", "1c", 0.5, 0.5, 0], ["Pt", "2f", 0, 0.5, 0], ["Pt", "4k", 0.2532, 0.2532, 0.5]], "relaxed_in": "r²SCAN", "starting_structure": "a guess, made by putting other elements into another crystal's structure, and relaxing or resizing it with learned potentials"}, "values": {"magnetic_order": "antiferromagnetic", "kind_of_order_is_decided_in_this_method": false, "net_moment_μB_per_formula_unit": 0.0, "site_moments_μB": {"U": [1.54, -1.54], "Pt1": [0.04, -0.04, 0.0]}, "with_spin_orbit": {"sizes_of_spin_moments_μB": {"U": 1.31}}, "without_it_on_the_same_k_points": {"sizes_of_spin_moments_μB": {"U": 1.53}}, "list_of_orders": [{"order": "the ground state's order (spins opposed in all of the U–U pairs at 4.07 Å and half at 5.74 Å)", "energy_meV_per_magnetic_atom": -22}, {"order": "spins opposed in none of the U–U pairs at 4.07 Å and half at 5.74 Å", "energy_meV_per_magnetic_atom": -15.2}, {"order": "spins opposed in all of the U–U pairs at 4.07 Å and none at 5.74 Å", "energy_meV_per_magnetic_atom": -2.0}, {"order": "parallel spins", "energy_meV_per_magnetic_atom": 0}]}, "ground_state": {"method": "r²SCAN", "program": "dft", "energy_above_hull_meV_per_atom": 0}, "notes_on_the_results": {"notes": ["By their coarse meshes of k-points, the list's energies can be several meV off.", "The magnetic order is undecided, since the lowest states are too close to rank with confidence. One of them has a net moment of 1.5 μB per formula unit, and the values are for another. Spins are opposed in all of the U–U pairs at 4.07 Å and in half at 5.74 Å. The spins form alternating (101) layers, 3.3 Å apart.", "This is the lowest state found from seven collinear starts. The list's distances and energies, per U, are from rougher runs with fewer k-points, on the structure to which parallel spins first relaxed. With the two compared states relaxed and with the full k-points, this state lies 2.5 meV per U below parallel spins. The list leaves out further states, from +7.0 up.", "Parallel spins gain 10.9 meV per U by a distortion that changes the crystal's symmetry, to which an opposed order led, and the comparison allows for that. Much of that gain may come from another filling of the f orbitals, and not from the atoms' moves.", "In its magnetic order, a distortion strains the crystal by up to 0.2%, which is averaged out in the structure that is given."]}}